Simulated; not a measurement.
{"formula": "Ba3TiS5", "space_group": "I4/mcm", "property": "electric field gradients and quadrupole couplings", "method": {"name": "r²SCAN+rVV10", "program": "dft", "known_error": "In our tests on 74 crystals, 83 quadrupole couplings of various elements lay typically 10% from the measured ones, and within 25% four times in five, though small ones can be far off."}, "notes": ["The gradients are for atoms at rest. Vzz is the tensor's principal value of largest size. A coupling is the size of eQVzz/h, for the isotope's tabulated quadrupole moment Q (Stone, IAEA, INDC(NDS)-0833, 2021). A site's number counts its element's sites in the structure's order.", "The remaining notes are on the crystal's structure and ground state.", "The gap in r²SCAN+rVV10 is typically 20 to 30% too narrow, by our tests."], "values": {"sites": {"Ba1": {"Vzz_1e21_V_per_m2": -4.28, "asymmetry": 0.0, "isotope": "137Ba", "quadrupole_coupling_size_MHz": 24.4, "highest_NQR_line_MHz": 12.2}, "Ba2": {"Vzz_1e21_V_per_m2": -10.6, "asymmetry": 0.33, "isotope": "137Ba", "quadrupole_coupling_size_MHz": 60.2, "highest_NQR_line_MHz": 30.7}, "Ti": {"Vzz_1e21_V_per_m2": -1.34, "asymmetry": 0.0, "Vzz_axis": "along c", "isotope": "49Ti", "quadrupole_coupling_size_MHz": 7.98, "highest_NQR_line_MHz": 1.71}, "S1": {"Vzz_1e21_V_per_m2": 1.77, "asymmetry": 0.0, "isotope": "33S", "quadrupole_coupling_size_MHz": 2.98, "highest_NQR_line_MHz": 1.49}, "S2": {"Vzz_1e21_V_per_m2": -1.6, "asymmetry": 0.78, "isotope": "33S", "quadrupole_coupling_size_MHz": 2.69, "highest_NQR_line_MHz": 1.47}}}, "structure": {"cell": {"a": 8.421, "c": 13.867}, "sites": [["Ba", "4a", 0, 0, 0.25], ["Ba", "8h", 0.1612, 0.6612, 0], ["Ti", "4b", 0, 0.5, 0.25], ["S", "4c", 0, 0, 0], ["S", "16l", 0.1492, 0.6492, 0.3479]], "relaxed_in": "r²SCAN+rVV10", "starting_structure": "a measured one from the Crystallography Open Database"}, "ground_state": {"method": "r²SCAN+rVV10", "program": "dft", "energy_above_hull_meV_per_atom": 0, "magnetic_order": "none"}, "run_times": {"this_property": ["r²SCAN+rVV10 single point with electric field gradients (18 atoms, 75 k-points): 13 s on 4 vCPUs (AMD EPYC)."]}}